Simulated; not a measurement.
{"material": "amorphous Hf₀.₈Y₀.₂O₁.₉ on GaN", "family": "amorphous insulators on GaN and silicon carbide", "design": {"channel": "GaN", "host": "Hf", "guest": "Y", "share": 0.2, "nitrogen": 0}, "what": "one periodic stack of amorphous Hf₀.₈Y₀.₂O₁.₉ and GaN(0001), with two interfaces", "formula": "Ga120Hf32Y8H18N120O85", "method": "Quenched from the melt with the learned potential PET-MAD, and partly relaxed in r²SCAN with the channel's inner planes held. The barriers use this stack's line-up, HSE06 edges for the channel, and dielectric-dependent PBE0 edges for the vibrating glass. The channel is two mirrored halves, whose backs are capped with hydrogen and face each other across a gap.", "check_against_measurements": {"summary": "Barriers for holes were compared with 18 photoemission values from three groups, mostly of simple oxides on GaN. A change of insulator within one group's values was 0.63 eV off, against 1.03 eV for predicting no change, but among the metal oxides alone it was hardly better than predicting no change. Barriers for electrons failed the same check (1.6 eV off, no better than no change), and oxynitrides, the interface's own dipole and the other properties are unchecked.", "properties": {"barrier for holes": {"bar": "missed, with an error in a change of 0.63 eV, where 0.5 was allowed and predicting no change gives 1.03", "least_change_taken_as_resolved": "0.65 eV"}}, "failed": {"barrier for electrons": "an error in a change of 1.63 eV, against a bar of 0.50 and 1.60 for predicting no change"}}, "known_limit": "Against 12 measured cases on GaN and SiC, ten of this method's conduction edges were within about 0.8 eV, as often high as low. MgO's was about 3 eV too low, and that of an oxide of Al and Ti 1.5 eV too high. So a change in the barrier for electrons between insulators was no better than predicting none.", "caveats": ["By our own rule, a cell is partly crystallised if its cations' strongest Bragg peak is over half a perfect crystal's. Glassy ones have 0.15 to 0.4 of it, and some lie between.", "The hybrid's gaps of these glasses can miss those of real films by about 2 eV either way. Silica's is 9.9 eV against a measured 8.9 (Afanas'ev and Stesmans, 2000), and MgO's barriers on GaN are 2.3 eV for holes and 0.1 for electrons, against a measured 1.2 and 2.8 (Supardan and colleagues, 2019)."], "against_photoemission": "This very pair wasn't compared. In the check's HfO₂ on GaN, the barrier for holes is 0.31 eV above the median of 2 series of measurements (whose values span 1.3 eV). This design may miss by another amount.", "quench_ps": 13.8, "partly_crystallised": false, "strongest_bragg_peak_of_the_cations": 0.285, "barriers_ev": {"electrons": 1.567, "holes": 1.55}, "r2scan_gap_at_one_k_point_ev": 2.402, "largest_force_left_ev_angstrom": 0.035, "structure_from_learned_potential": {"lattice_angstrom": [[9.567, 5.524, 0.0], [-9.567, 5.524, 0.0], [0.0, 0.0, 46.902]], "sites_fractional": [["Ga", 0.9914, 0.4923, 0.5987], ["Ga", 0.1663, 0.8295, 0.5983], ["Ga", 0.9991, 0.9991, 0.5979], ["Ga", 0.1673, 0.3316, 0.5991], ["Ga", 0.3359, 0.6619, 0.5987], ["Ga", 0.3303, 0.1618, 0.597], ["Ga", 0.4982, 0.4988, 0.5952], ["Ga", 0.6665, 0.8289, 0.5978], ["Ga", 0.499, 0.9972, 0.6004], ["Ga", 0.6582, 0.3302, 0.5984], ["Ga", 0.8364, 0.6701, 0.5967], ["Ga", 0.83, 0.1578, 0.6002], ["N", 0.1643, 0.6597, 0.5862], ["N", 0.3337, 0.9959, 0.5846], ["N", 0.1647, 0.1645, 0.5843], ["N", 0.3305, 0.4979, 0.5835], ["N", 0.5004, 0.832, 0.5851], ["N", 0.4951, 0.3297, 0.5834], ["N", 0.6673, 0.6649, 0.5836], ["N", 0.8313, 0.9956, 0.5843], ["N", 0.6652, 0.1647, 0.5867], ["N", 0.8279, 0.4964, 0.5844], ["N", 0.0044, 0.8353, 0.584], ["N", 0.995, 0.327, 0.5855], ["Ga", 0.1663, 0.6654, 0.5436], ["Ga", 0.3338, 0.9993, 0.5431], ["Ga", 0.1664, 0.1667, 0.5429], ["Ga", 0.3322, 0.4997, 0.5424], ["Ga", 0.5001, 0.8335, 0.5433], ["Ga", 0.4996, 0.3327, 0.5422], ["Ga", 0.6671, 0.6669, 0.5423], ["Ga", 0.8332, 0.9998, 0.5429], ["Ga", 0.6667, 0.1662, 0.5439], ["Ga", 0.8326, 0.4993, 0.5429], ["Ga", 0.0011, 0.8341, 0.5427], ["Ga", 0.9992, 0.3322, 0.5437], ["N", 0.0, 0.5, 0.5292], ["N", 0.1667, 0.8333, 0.5292], ["N", 0.0, 0.0, 0.5292], ["N", 0.1667, 0.3333, 0.5292], ["N", 0.3333, 0.6667, 0.5292], ["N", 0.3333, 0.1667, 0.5292], ["N", 0.5, 0.5, 0.5292], ["N", 0.6667, 0.8333, 0.5292], ["N", 0.5, 0.0, 0.5292], ["N", 0.6667, 0.3333, 0.5292], ["N", 0.8333, 0.6667, 0.5292], ["N", 0.8333, 0.1667, 0.5292], ["Ga", 0.0, 0.5, 0.4875], ["Ga", 0.1667, 0.8333, 0.4875], ["Ga", 0.0, 0.0, 0.4875], ["Ga", 0.1667, 0.3333, 0.4875], ["Ga", 0.3333, 0.6667, 0.4875], ["Ga", 0.3333, 0.1667, 0.4875], ["Ga", 0.5, 0.5, 0.4875], ["Ga", 0.6667, 0.8333, 0.4875], ["Ga", 0.5, 0.0, 0.4875], ["Ga", 0.6667, 0.3333, 0.4875], ["Ga", 0.8333, 0.6667, 0.4875], ["Ga", 0.8333, 0.1667, 0.4875], ["N", 0.1667, 0.6667, 0.4738], ["N", 0.3333, 1.0, 0.4738], ["N", 0.1667, 0.1667, 0.4738], ["N", 0.3333, 0.5, 0.4738], ["N", 0.5, 0.8333, 0.4738], ["N", 0.5, 0.3333, 0.4738], ["N", 0.6667, 0.6667, 0.4738], ["N", 0.8333, 1.0, 0.4738], ["N", 0.6667, 0.1667, 0.4738], ["N", 0.8333, 0.5, 0.4738], ["N", 0.0, 0.8333, 0.4738], ["N", 1.0, 0.3333, 0.4738], ["Ga", 0.1667, 0.6667, 0.4321], ["Ga", 0.3333, 1.0, 0.4321], ["Ga", 0.1667, 0.1667, 0.4321], ["Ga", 0.3333, 0.5, 0.4321], ["Ga", 0.5, 0.8333, 0.4321], ["Ga", 0.5, 0.3333, 0.4321], ["Ga", 0.6667, 0.6667, 0.4321], ["Ga", 0.8333, 1.0, 0.4321], ["Ga", 0.6667, 0.1667, 0.4321], ["Ga", 0.8333, 0.5, 0.4321], ["Ga", 0.0, 0.8333, 0.4321], ["Ga", 1.0, 0.3333, 0.4321], ["N", 0.0, 0.5, 0.4184], ["N", 0.1667, 0.8333, 0.4184], ["N", 0.0, 0.0, 0.4184], ["N", 0.1667, 0.3333, 0.4184], ["N", 0.3333, 0.6667, 0.4184], ["N", 0.3333, 0.1667, 0.4184], ["N", 0.5, 0.5, 0.4184], ["N", 0.6667, 0.8333, 0.4184], ["N", 0.5, 0.0, 0.4184], ["N", 0.6667, 0.3333, 0.4184], ["N", 0.8333, 0.6667, 0.4184], ["N", 0.8333, 0.1667, 0.4184], ["Ga", 0.0, 0.5, 0.3767], ["Ga", 0.1667, 0.8333, 0.3767], ["Ga", 0.0, 0.0, 0.3767], ["Ga", 0.1667, 0.3333, 0.3767], ["Ga", 0.3333, 0.6667, 0.3767], ["Ga", 0.3333, 0.1667, 0.3767], ["Ga", 0.5, 0.5, 0.3767], ["Ga", 0.6667, 0.8333, 0.3767], ["Ga", 0.5, 0.0, 0.3767], ["Ga", 0.6667, 0.3333, 0.3767], ["Ga", 0.8333, 0.6667, 0.3767], ["Ga", 0.8333, 0.1667, 0.3767], ["N", 0.1667, 0.6667, 0.3631], ["N", 0.3333, 1.0, 0.3631], ["N", 0.1667, 0.1667, 0.3631], ["N", 0.3333, 0.5, 0.3631], ["N", 0.5, 0.8333, 0.3631], ["N", 0.5, 0.3333, 0.3631], ["N", 0.6667, 0.6667, 0.3631], ["N", 0.8333, 1.0, 0.3631], ["N", 0.6667, 0.1667, 0.3631], ["N", 0.8333, 0.5, 0.3631], ["N", 0.0, 0.8333, 0.3631], ["N", 1.0, 0.3333, 0.3631], ["H", 0.3333, 1.0, 0.3413], ["H", 0.1667, 0.1667, 0.3413], ["H", 0.3333, 0.5, 0.3413], ["H", 0.5, 0.8333, 0.3413], ["H", 0.6667, 0.6667, 0.3413], ["H", 0.6667, 0.1667, 0.3413], ["H", 0.8333, 0.5, 0.3413], ["H", 0.0, 0.8333, 0.3413], ["H", 1.0, 0.3333, 0.3413], ["Ga", 0.002, 0.5039, 0.0012], ["Ga", 0.1699, 0.8372, 0.9995], ["Ga", 0.0047, 0.0041, 0.0009], ["Ga", 0.1686, 0.3379, 0.9996], ["Ga", 0.3346, 0.6668, 0.9997], ["Ga", 0.3323, 0.172, 0.0014], ["Ga", 0.5062, 0.503, 0.9969], ["Ga", 0.6685, 0.8318, 0.0021], ["Ga", 0.5046, 0.9991, 0.0012], ["Ga", 0.6661, 0.333, 0.0002], ["Ga", 0.8355, 0.6689, 0.998], ["Ga", 0.8342, 0.1654, 0.002], ["N", 0.1687, 0.6688, 0.0135], ["N", 0.3369, 0.004, 0.0133], ["N", 0.1671, 0.1715, 0.0149], ["N", 0.3385, 0.5024, 0.0126], ["N", 0.5005, 0.8311, 0.0144], ["N", 0.502, 0.3362, 0.0133], ["N", 0.6697, 0.6667, 0.0138], ["N", 0.8349, 1.0, 0.0145], ["N", 0.6683, 0.1671, 0.0145], ["N", 0.8343, 0.5018, 0.0133], ["N", 0.0027, 0.8354, 0.013], ["N", 0.0006, 0.336, 0.0136], ["Ga", 0.1674, 0.6672, 0.0553], ["Ga", 0.3336, 0.0004, 0.0552], ["Ga", 0.1667, 0.1674, 0.0558], ["Ga", 0.3349, 0.5003, 0.0545], ["Ga", 0.4998, 0.8326, 0.0557], ["Ga", 0.5005, 0.3345, 0.055], ["Ga", 0.6669, 0.6656, 0.055], ["Ga", 0.8337, 0.9997, 0.0559], ["Ga", 0.6667, 0.1669, 0.0557], ["Ga", 0.8333, 0.5006, 0.055], ["Ga", 0.9999, 0.833, 0.0548], ["Ga", 0.0006, 0.3339, 0.0555], ["N", 0.0, 0.5, 0.069], ["N", 0.1667, 0.8333, 0.069], ["N", 0.0, 0.0, 0.069], ["N", 0.1667, 0.3333, 0.069], ["N", 0.3333, 0.6667, 0.069], ["N", 0.3333, 0.1667, 0.069], ["N", 0.5, 0.5, 0.069], ["N", 0.6667, 0.8333, 0.069], ["N", 0.5, 0.0, 0.069], ["N", 0.6667, 0.3333, 0.069], ["N", 0.8333, 0.6667, 0.069], ["N", 0.8333, 0.1667, 0.069], ["Ga", 0.0, 0.5, 0.1107], ["Ga", 0.1667, 0.8333, 0.1107], ["Ga", 0.0, 0.0, 0.1107], ["Ga", 0.1667, 0.3333, 0.1107], ["Ga", 0.3333, 0.6667, 0.1107], ["Ga", 0.3333, 0.1667, 0.1107], ["Ga", 0.5, 0.5, 0.1107], ["Ga", 0.6667, 0.8333, 0.1107], ["Ga", 0.5, 0.0, 0.1107], ["Ga", 0.6667, 0.3333, 0.1107], ["Ga", 0.8333, 0.6667, 0.1107], ["Ga", 0.8333, 0.1667, 0.1107], ["N", 0.1667, 0.6667, 0.1244], ["N", 0.3333, 1.0, 0.1244], ["N", 0.1667, 0.1667, 0.1244], ["N", 0.3333, 0.5, 0.1244], ["N", 0.5, 0.8333, 0.1244], ["N", 0.5, 0.3333, 0.1244], ["N", 0.6667, 0.6667, 0.1244], ["N", 0.8333, 1.0, 0.1244], ["N", 0.6667, 0.1667, 0.1244], ["N", 0.8333, 0.5, 0.1244], ["N", 0.0, 0.8333, 0.1244], ["N", 1.0, 0.3333, 0.1244], ["Ga", 0.1667, 0.6667, 0.1661], ["Ga", 0.3333, 1.0, 0.1661], ["Ga", 0.1667, 0.1667, 0.1661], ["Ga", 0.3333, 0.5, 0.1661], ["Ga", 0.5, 0.8333, 0.1661], ["Ga", 0.5, 0.3333, 0.1661], ["Ga", 0.6667, 0.6667, 0.1661], ["Ga", 0.8333, 1.0, 0.1661], ["Ga", 0.6667, 0.1667, 0.1661], ["Ga", 0.8333, 0.5, 0.1661], ["Ga", 0.0, 0.8333, 0.1661], ["Ga", 1.0, 0.3333, 0.1661], ["N", 0.0, 0.5, 0.1798], ["N", 0.1667, 0.8333, 0.1798], ["N", 0.0, 0.0, 0.1798], ["N", 0.1667, 0.3333, 0.1798], ["N", 0.3333, 0.6667, 0.1798], ["N", 0.3333, 0.1667, 0.1798], ["N", 0.5, 0.5, 0.1798], ["N", 0.6667, 0.8333, 0.1798], ["N", 0.5, 0.0, 0.1798], ["N", 0.6667, 0.3333, 0.1798], ["N", 0.8333, 0.6667, 0.1798], ["N", 0.8333, 0.1667, 0.1798], ["Ga", 0.0, 0.5, 0.2215], ["Ga", 0.1667, 0.8333, 0.2215], ["Ga", 0.0, 0.0, 0.2215], ["Ga", 0.1667, 0.3333, 0.2215], ["Ga", 0.3333, 0.6667, 0.2215], ["Ga", 0.3333, 0.1667, 0.2215], ["Ga", 0.5, 0.5, 0.2215], ["Ga", 0.6667, 0.8333, 0.2215], ["Ga", 0.5, 0.0, 0.2215], ["Ga", 0.6667, 0.3333, 0.2215], ["Ga", 0.8333, 0.6667, 0.2215], ["Ga", 0.8333, 0.1667, 0.2215], ["N", 0.1667, 0.6667, 0.2351], ["N", 0.3333, 1.0, 0.2351], ["N", 0.1667, 0.1667, 0.2351], ["N", 0.3333, 0.5, 0.2351], ["N", 0.5, 0.8333, 0.2351], ["N", 0.5, 0.3333, 0.2351], ["N", 0.6667, 0.6667, 0.2351], ["N", 0.8333, 1.0, 0.2351], ["N", 0.6667, 0.1667, 0.2351], ["N", 0.8333, 0.5, 0.2351], ["N", 0.0, 0.8333, 0.2351], ["N", 1.0, 0.3333, 0.2351], ["H", 0.3333, 1.0, 0.2569], ["H", 0.1667, 0.1667, 0.2569], ["H", 0.3333, 0.5, 0.2569], ["H", 0.5, 0.8333, 0.2569], ["H", 0.6667, 0.6667, 0.2569], ["H", 0.6667, 0.1667, 0.2569], ["H", 0.8333, 0.5, 0.2569], ["H", 0.0, 0.8333, 0.2569], ["H", 1.0, 0.3333, 0.2569], ["O", 0.9892, 0.3341, 0.7527], ["O", 0.3686, 0.6796, 0.6388], ["O", 0.2182, 0.5943, 0.9022], ["O", 0.3193, 0.9781, 0.8585], ["O", 0.9416, 0.4602, 0.6376], ["Hf", 0.9789, 0.5111, 0.7332], ["O", 0.0143, 0.0207, 0.7489], ["O", 0.0552, 0.3488, 0.8201], ["O", 0.9432, 0.8981, 0.6928], ["Y", 0.9091, 0.6188, 0.8695], ["Hf", 0.8381, 0.3299, 0.9435], ["Hf", 0.6568, 0.0137, 0.7836], ["O", 0.419, 0.7575, 0.8609], ["O", 0.3541, 0.1394, 0.8027], ["Hf", 0.5839, 0.6076, 0.7662], ["O", 0.8412, 0.8483, 0.9132], ["Y", 0.6537, 0.9474, 0.8653], ["Hf", 0.253, 0.8543, 0.7362], ["Hf", 0.1756, 0.0528, 0.7813], ["O", 0.9239, 0.141, 0.6929], ["O", 0.1529, 0.1445, 0.8551], ["Y", 0.3707, 0.0375, 0.9394], ["O", 0.678, 0.3186, 0.9614], ["O", 0.9023, 0.6551, 0.8145], ["O", 0.2012, 0.6403, 0.7399], ["O", 0.5032, 0.9209, 0.8155], ["O", 0.708, 0.6559, 0.7282], ["Hf", 0.4766, 0.0867, 0.8278], ["O", 0.0159, 0.9714, 0.8095], ["Y", 0.767, 0.423, 0.7985], ["O", 0.8279, 0.0642, 0.8031], ["O", 0.6442, 0.5378, 0.6767], ["O", 0.6143, 0.5009, 0.7987], ["O", 0.02, 0.7268, 0.7334], ["O", 0.6546, 0.7802, 0.8316], ["Hf", 0.7997, 0.5111, 0.6554], ["O", 0.3313, 0.68, 0.9598], ["O", 0.167, 0.3434, 0.9607], ["O", 0.8008, 0.7663, 0.7742], ["O", 0.8161, 0.3221, 0.903], ["O", 0.8322, 0.1255, 0.6397], ["O", 0.2521, 0.1911, 0.6854], ["Hf", 0.3203, 0.17, 0.8792], ["O", 0.3613, 0.8577, 0.9153], ["Y", 0.001, 0.3224, 0.6606], ["Hf", 0.1756, 0.2043, 0.9377], ["Hf", 0.9042, 0.8169, 0.7326], ["O", 0.7757, 0.4207, 0.8469], ["O", 0.4834, 0.5033, 0.6343], ["O", 0.1664, 0.3399, 0.6374], ["O", 0.1128, 0.6811, 0.8469], ["O", 0.5727, 0.7961, 0.7755], ["Hf", 0.1008, 0.696, 0.8049], ["O", 0.5001, 0.4085, 0.7454], ["O", 0.9142, 0.8101, 0.8586], ["O", 0.2742, 0.0644, 0.7421], ["Y", 0.1485, 0.9861, 0.665], ["Hf", 0.6648, 0.4604, 0.7167], ["O", 0.7109, 0.5118, 0.8997], ["O", 0.4821, 0.269, 0.8499], ["O", 0.0023, 0.5212, 0.7822], ["O", 0.3088, 0.1699, 0.9622], ["Hf", 0.9905, 0.9772, 0.8847], ["O", 0.3945, 0.5162, 0.8432], ["O", 0.8639, 0.6818, 0.6352], ["O", 0.4865, 0.9797, 0.6398], ["Hf", 0.3349, 0.2485, 0.7234], ["Y", 0.3629, 0.5338, 0.8883], ["Hf", 0.1604, 0.6721, 0.9366], ["Hf", 0.447, 0.6942, 0.8192], ["O", 0.4798, 0.1878, 0.9043], ["O", 0.1883, 0.838, 0.9603], ["O", 0.184, 0.8654, 0.7798], ["O", 0.5388, 0.5172, 0.9588], ["O", 0.3806, 0.4715, 0.6851], ["O", 0.0766, 0.4586, 0.6997], ["O", 0.747, 0.021, 0.7428], ["Hf", 0.2742, 0.5227, 0.7131], ["O", 0.9894, 0.9893, 0.6377], ["O", 0.6345, 0.1811, 0.7959], ["O", 0.6212, 0.1254, 0.8587], ["O", 0.6732, 0.8408, 0.962], ["O", 0.0046, 0.507, 0.9593], ["O", 0.3993, 0.7292, 0.6922], ["Hf", 0.6579, 0.3078, 0.88], ["O", 0.1753, 0.239, 0.792], ["O", 0.3051, 0.3179, 0.9031], ["O", 0.0794, 0.7223, 0.9024], ["O", 0.9965, 0.1318, 0.9123], ["Hf", 0.1528, 0.4391, 0.7855], ["O", 0.8341, 0.6694, 0.9594], ["Hf", 0.3388, 0.828, 0.6597], ["O", 0.2055, 0.3286, 0.7327], ["Hf", 0.4378, 0.3344, 0.6603], ["O", 0.5387, 0.6819, 0.9134], ["O", 0.4559, 0.9244, 0.7422], ["O", 0.5105, 0.9842, 0.9621], ["Hf", 0.2601, 0.7838, 0.8764], ["O", 0.6632, 0.8389, 0.6909], ["O", 0.3822, 0.5213, 0.788], ["Hf", 0.9574, 0.1573, 0.7339], ["Hf", 0.8339, 0.7949, 0.8168], ["O", 0.0078, 0.0359, 0.9622], ["O", 0.5069, 0.2856, 0.6983], ["O", 0.6696, 0.9742, 0.9124], ["Hf", 0.5574, 0.8318, 0.7272], ["O", 0.2501, 0.6392, 0.8037], ["O", 0.184, 0.8318, 0.6381], ["O", 0.8479, 0.4871, 0.6968], ["O", 0.6755, 0.8139, 0.6376], ["Hf", 0.0096, 0.1513, 0.8258], ["Hf", 0.6878, 0.6285, 0.9313], ["Hf", 0.8325, 0.9667, 0.6638], ["O", 0.2595, 0.89, 0.694], ["Hf", 0.8372, 0.9999, 0.9381], ["O", 0.457, 0.6286, 0.7354], ["Hf", 0.5215, 0.6595, 0.6636], ["Hf", 0.5072, 0.8234, 0.9369], ["O", 0.7804, 0.4423, 0.7493], ["Y", 0.4013, 0.3614, 0.8148], ["O", 0.8805, 0.0412, 0.8591], ["O", 0.8364, 0.1655, 0.9615], ["O", 0.6293, 0.3508, 0.6377], ["O", 0.3293, 0.1616, 0.6363], ["O", 0.1781, 0.0329, 0.9075]]}, "structure_after_r2scan": {"lattice_angstrom": [[9.567, 5.524, 0.0], [-9.567, 5.524, 0.0], [0.0, 0.0, 46.902]], "sites_fractional": [["Ga", 0.9903, 0.4928, 0.5987], ["Ga", 0.1658, 0.83, 0.5982], ["Ga", 0.9985, 0.9993, 0.598], ["Ga", 0.1664, 0.3323, 0.5991], ["Ga", 0.3348, 0.6627, 0.5987], ["Ga", 0.3299, 0.1626, 0.5971], ["Ga", 0.4975, 0.4991, 0.5954], ["Ga", 0.6659, 0.8296, 0.5978], ["Ga", 0.4985, 0.9978, 0.6002], ["Ga", 0.6579, 0.3311, 0.5986], ["Ga", 0.8356, 0.6706, 0.5966], ["Ga", 0.8297, 0.1584, 0.6001], ["N", 0.1635, 0.6601, 0.5862], ["N", 0.3334, 0.9967, 0.5847], ["N", 0.1641, 0.165, 0.5844], ["N", 0.3301, 0.4986, 0.5836], ["N", 0.4999, 0.8325, 0.5851], ["N", 0.4947, 0.3303, 0.5835], ["N", 0.6666, 0.6655, 0.5836], ["N", 0.8309, 0.996, 0.5844], ["N", 0.665, 0.1655, 0.5867], ["N", 0.8273, 0.4971, 0.5843], ["N", 0.0039, 0.8358, 0.584], ["N", 0.9945, 0.3278, 0.5855], ["Ga", 0.1662, 0.6655, 0.5436], ["Ga", 0.3338, 0.9996, 0.5431], ["Ga", 0.1663, 0.1668, 0.543], ["Ga", 0.3321, 0.4998, 0.5425], ["Ga", 0.5, 0.8336, 0.5433], ["Ga", 0.4995, 0.3328, 0.5424], ["Ga", 0.667, 0.667, 0.5424], ["Ga", 0.8332, 0.9999, 0.543], ["Ga", 0.6666, 0.1664, 0.5439], ["Ga", 0.8324, 0.4993, 0.5429], ["Ga", 0.0011, 0.8343, 0.5427], ["Ga", 0.9992, 0.3323, 0.5437], ["N", 0.0, 0.5, 0.5292], ["N", 0.1667, 0.8333, 0.5292], ["N", 0.0, 0.0, 0.5292], ["N", 0.1667, 0.3333, 0.5292], ["N", 0.3333, 0.6667, 0.5292], ["N", 0.3333, 0.1667, 0.5292], ["N", 0.5, 0.5, 0.5292], ["N", 0.6667, 0.8333, 0.5292], ["N", 0.5, 0.0, 0.5292], ["N", 0.6667, 0.3333, 0.5292], ["N", 0.8333, 0.6667, 0.5292], ["N", 0.8333, 0.1667, 0.5292], ["Ga", 0.0, 0.5, 0.4875], ["Ga", 0.1667, 0.8333, 0.4875], ["Ga", 0.0, 0.0, 0.4875], ["Ga", 0.1667, 0.3333, 0.4875], ["Ga", 0.3333, 0.6667, 0.4875], ["Ga", 0.3333, 0.1667, 0.4875], ["Ga", 0.5, 0.5, 0.4875], ["Ga", 0.6667, 0.8333, 0.4875], ["Ga", 0.5, 0.0, 0.4875], ["Ga", 0.6667, 0.3333, 0.4875], ["Ga", 0.8333, 0.6667, 0.4875], ["Ga", 0.8333, 0.1667, 0.4875], ["N", 0.1667, 0.6667, 0.4738], ["N", 0.3333, 1.0, 0.4738], ["N", 0.1667, 0.1667, 0.4738], ["N", 0.3333, 0.5, 0.4738], ["N", 0.5, 0.8333, 0.4738], ["N", 0.5, 0.3333, 0.4738], ["N", 0.6667, 0.6667, 0.4738], ["N", 0.8333, 1.0, 0.4738], ["N", 0.6667, 0.1667, 0.4738], ["N", 0.8333, 0.5, 0.4738], ["N", 0.0, 0.8333, 0.4738], ["N", 1.0, 0.3333, 0.4738], ["Ga", 0.1667, 0.6667, 0.4321], ["Ga", 0.3333, 1.0, 0.4321], ["Ga", 0.1667, 0.1667, 0.4321], ["Ga", 0.3333, 0.5, 0.4321], ["Ga", 0.5, 0.8333, 0.4321], ["Ga", 0.5, 0.3333, 0.4321], ["Ga", 0.6667, 0.6667, 0.4321], ["Ga", 0.8333, 1.0, 0.4321], ["Ga", 0.6667, 0.1667, 0.4321], ["Ga", 0.8333, 0.5, 0.4321], ["Ga", 0.0, 0.8333, 0.4321], ["Ga", 1.0, 0.3333, 0.4321], ["N", 0.0, 0.5, 0.4184], ["N", 0.1667, 0.8333, 0.4184], ["N", 0.0, 0.0, 0.4184], ["N", 0.1667, 0.3333, 0.4184], ["N", 0.3333, 0.6667, 0.4184], ["N", 0.3333, 0.1667, 0.4184], ["N", 0.5, 0.5, 0.4184], ["N", 0.6667, 0.8333, 0.4184], ["N", 0.5, 0.0, 0.4184], ["N", 0.6667, 0.3333, 0.4184], ["N", 0.8333, 0.6667, 0.4184], ["N", 0.8333, 0.1667, 0.4184], ["Ga", 0.0, 0.5, 0.3767], ["Ga", 0.1667, 0.8333, 0.3767], ["Ga", 0.0, 0.0, 0.3767], ["Ga", 0.1667, 0.3333, 0.3767], ["Ga", 0.3333, 0.6667, 0.3767], ["Ga", 0.3333, 0.1667, 0.3767], ["Ga", 0.5, 0.5, 0.3767], ["Ga", 0.6667, 0.8333, 0.3767], ["Ga", 0.5, 0.0, 0.3767], ["Ga", 0.6667, 0.3333, 0.3767], ["Ga", 0.8333, 0.6667, 0.3767], ["Ga", 0.8333, 0.1667, 0.3767], ["N", 0.1667, 0.6667, 0.3631], ["N", 0.3333, 1.0, 0.3631], ["N", 0.1667, 0.1667, 0.3631], ["N", 0.3333, 0.5, 0.3631], ["N", 0.5, 0.8333, 0.3631], ["N", 0.5, 0.3333, 0.3631], ["N", 0.6667, 0.6667, 0.3631], ["N", 0.8333, 1.0, 0.3631], ["N", 0.6667, 0.1667, 0.3631], ["N", 0.8333, 0.5, 0.3631], ["N", 0.0, 0.8333, 0.3631], ["N", 1.0, 0.3333, 0.3631], ["H", 0.3333, 1.0, 0.3413], ["H", 0.1667, 0.1667, 0.3413], ["H", 0.3333, 0.5, 0.3413], ["H", 0.5, 0.8333, 0.3413], ["H", 0.6667, 0.6667, 0.3413], ["H", 0.6667, 0.1667, 0.3413], ["H", 0.8333, 0.5, 0.3413], ["H", 0.0, 0.8333, 0.3413], ["H", 1.0, 0.3333, 0.3413], ["Ga", 0.0023, 0.5047, 0.0012], ["Ga", 0.1703, 0.8378, 0.9993], ["Ga", 0.0046, 0.0047, 0.0006], ["Ga", 0.1695, 0.3386, 0.9995], ["Ga", 0.3351, 0.6677, 0.9996], ["Ga", 0.3325, 0.1722, 0.0012], ["Ga", 0.5065, 0.5041, 0.9968], ["Ga", 0.6687, 0.8325, 0.0018], ["Ga", 0.5052, 0.0004, 0.0009], ["Ga", 0.6666, 0.3344, 0.0003], ["Ga", 0.8356, 0.6697, 0.9979], ["Ga", 0.8347, 0.1667, 0.0018], ["N", 0.1692, 0.6696, 0.0134], ["N", 0.3375, 0.0046, 0.0131], ["N", 0.1674, 0.1719, 0.0147], ["N", 0.3389, 0.5033, 0.0125], ["N", 0.5012, 0.8322, 0.0142], ["N", 0.502, 0.337, 0.0131], ["N", 0.6702, 0.6677, 0.0137], ["N", 0.8352, 0.0011, 0.0142], ["N", 0.669, 0.1683, 0.0144], ["N", 0.8349, 0.5029, 0.0133], ["N", 0.0032, 0.8363, 0.0128], ["N", 0.0014, 0.3369, 0.0135], ["Ga", 0.1674, 0.6674, 0.0553], ["Ga", 0.3337, 0.0006, 0.055], ["Ga", 0.1666, 0.1675, 0.0557], ["Ga", 0.335, 0.5006, 0.0545], ["Ga", 0.4999, 0.8328, 0.0556], ["Ga", 0.5004, 0.3346, 0.0549], ["Ga", 0.6669, 0.6659, 0.0549], ["Ga", 0.8336, 0.9999, 0.0557], ["Ga", 0.6667, 0.167, 0.0556], ["Ga", 0.8334, 0.5009, 0.055], ["Ga", 1.0, 0.8332, 0.0547], ["Ga", 0.0007, 0.334, 0.0554], ["N", 0.0, 0.5, 0.069], ["N", 0.1667, 0.8333, 0.069], ["N", 0.0, 0.0, 0.069], ["N", 0.1667, 0.3333, 0.069], ["N", 0.3333, 0.6667, 0.069], ["N", 0.3333, 0.1667, 0.069], ["N", 0.5, 0.5, 0.069], ["N", 0.6667, 0.8333, 0.069], ["N", 0.5, 0.0, 0.069], ["N", 0.6667, 0.3333, 0.069], ["N", 0.8333, 0.6667, 0.069], ["N", 0.8333, 0.1667, 0.069], ["Ga", 0.0, 0.5, 0.1107], ["Ga", 0.1667, 0.8333, 0.1107], ["Ga", 0.0, 0.0, 0.1107], ["Ga", 0.1667, 0.3333, 0.1107], ["Ga", 0.3333, 0.6667, 0.1107], ["Ga", 0.3333, 0.1667, 0.1107], ["Ga", 0.5, 0.5, 0.1107], ["Ga", 0.6667, 0.8333, 0.1107], ["Ga", 0.5, 0.0, 0.1107], ["Ga", 0.6667, 0.3333, 0.1107], ["Ga", 0.8333, 0.6667, 0.1107], ["Ga", 0.8333, 0.1667, 0.1107], ["N", 0.1667, 0.6667, 0.1244], ["N", 0.3333, 1.0, 0.1244], ["N", 0.1667, 0.1667, 0.1244], ["N", 0.3333, 0.5, 0.1244], ["N", 0.5, 0.8333, 0.1244], ["N", 0.5, 0.3333, 0.1244], ["N", 0.6667, 0.6667, 0.1244], ["N", 0.8333, 1.0, 0.1244], ["N", 0.6667, 0.1667, 0.1244], ["N", 0.8333, 0.5, 0.1244], ["N", 0.0, 0.8333, 0.1244], ["N", 1.0, 0.3333, 0.1244], ["Ga", 0.1667, 0.6667, 0.1661], ["Ga", 0.3333, 1.0, 0.1661], ["Ga", 0.1667, 0.1667, 0.1661], ["Ga", 0.3333, 0.5, 0.1661], ["Ga", 0.5, 0.8333, 0.1661], ["Ga", 0.5, 0.3333, 0.1661], ["Ga", 0.6667, 0.6667, 0.1661], ["Ga", 0.8333, 1.0, 0.1661], ["Ga", 0.6667, 0.1667, 0.1661], ["Ga", 0.8333, 0.5, 0.1661], ["Ga", 0.0, 0.8333, 0.1661], ["Ga", 1.0, 0.3333, 0.1661], ["N", 0.0, 0.5, 0.1798], ["N", 0.1667, 0.8333, 0.1798], ["N", 0.0, 0.0, 0.1798], ["N", 0.1667, 0.3333, 0.1798], ["N", 0.3333, 0.6667, 0.1798], ["N", 0.3333, 0.1667, 0.1798], ["N", 0.5, 0.5, 0.1798], ["N", 0.6667, 0.8333, 0.1798], ["N", 0.5, 0.0, 0.1798], ["N", 0.6667, 0.3333, 0.1798], ["N", 0.8333, 0.6667, 0.1798], ["N", 0.8333, 0.1667, 0.1798], ["Ga", 0.0, 0.5, 0.2215], ["Ga", 0.1667, 0.8333, 0.2215], ["Ga", 0.0, 0.0, 0.2215], ["Ga", 0.1667, 0.3333, 0.2215], ["Ga", 0.3333, 0.6667, 0.2215], ["Ga", 0.3333, 0.1667, 0.2215], ["Ga", 0.5, 0.5, 0.2215], ["Ga", 0.6667, 0.8333, 0.2215], ["Ga", 0.5, 0.0, 0.2215], ["Ga", 0.6667, 0.3333, 0.2215], ["Ga", 0.8333, 0.6667, 0.2215], ["Ga", 0.8333, 0.1667, 0.2215], ["N", 0.1667, 0.6667, 0.2351], ["N", 0.3333, 1.0, 0.2351], ["N", 0.1667, 0.1667, 0.2351], ["N", 0.3333, 0.5, 0.2351], ["N", 0.5, 0.8333, 0.2351], ["N", 0.5, 0.3333, 0.2351], ["N", 0.6667, 0.6667, 0.2351], ["N", 0.8333, 1.0, 0.2351], ["N", 0.6667, 0.1667, 0.2351], ["N", 0.8333, 0.5, 0.2351], ["N", 0.0, 0.8333, 0.2351], ["N", 1.0, 0.3333, 0.2351], ["H", 0.3333, 1.0, 0.2569], ["H", 0.1667, 0.1667, 0.2569], ["H", 0.3333, 0.5, 0.2569], ["H", 0.5, 0.8333, 0.2569], ["H", 0.6667, 0.6667, 0.2569], ["H", 0.6667, 0.1667, 0.2569], ["H", 0.8333, 0.5, 0.2569], ["H", 0.0, 0.8333, 0.2569], ["H", 1.0, 0.3333, 0.2569], ["O", 0.9909, 0.3376, 0.7532], ["O", 0.3663, 0.6813, 0.6387], ["O", 0.2177, 0.5944, 0.9023], ["O", 0.3193, 0.9786, 0.8584], ["O", 0.9401, 0.4615, 0.6376], ["Hf", 0.9792, 0.5152, 0.733], ["O", 0.012, 0.024, 0.7489], ["O", 0.0566, 0.3527, 0.8206], ["O", 0.9438, 0.8998, 0.6927], ["Y", 0.9087, 0.6184, 0.8696], ["Hf", 0.8383, 0.3328, 0.9436], ["Hf", 0.6582, 0.0184, 0.7835], ["O", 0.4177, 0.7577, 0.8609], ["O", 0.3522, 0.1402, 0.803], ["Hf", 0.5833, 0.6111, 0.7661], ["O", 0.8391, 0.8482, 0.9131], ["Y", 0.6522, 0.9488, 0.865], ["Hf", 0.2519, 0.8595, 0.736], ["Hf", 0.1743, 0.055, 0.7816], ["O", 0.9243, 0.1427, 0.693], ["O", 0.1503, 0.1425, 0.855], ["Y", 0.3711, 0.0381, 0.9389], ["O", 0.6789, 0.3213, 0.9614], ["O", 0.903, 0.6575, 0.8144], ["O", 0.2011, 0.6462, 0.7393], ["O", 0.5051, 0.9237, 0.8158], ["O", 0.7076, 0.6573, 0.7283], ["Hf", 0.4783, 0.0897, 0.8278], ["O", 0.0135, 0.9744, 0.8094], ["Y", 0.7682, 0.4262, 0.7983], ["O", 0.83, 0.0716, 0.8027], ["O", 0.6424, 0.5394, 0.6767], ["O", 0.6152, 0.5031, 0.7983], ["O", 0.0185, 0.7312, 0.7334], ["O", 0.6533, 0.781, 0.8307], ["Hf", 0.7989, 0.514, 0.6555], ["O", 0.3318, 0.681, 0.9598], ["O", 0.1688, 0.3423, 0.9606], ["O", 0.8001, 0.7694, 0.7742], ["O", 0.8171, 0.3309, 0.9031], ["O", 0.8336, 0.1275, 0.6395], ["O", 0.2506, 0.1937, 0.6855], ["Hf", 0.3183, 0.1675, 0.8788], ["O", 0.3607, 0.8577, 0.9152], ["Y", 0.0002, 0.324, 0.6608], ["Hf", 0.1749, 0.2026, 0.9375], ["Hf", 0.9022, 0.8196, 0.7326], ["O", 0.7733, 0.422, 0.8468], ["O", 0.4832, 0.5058, 0.6343], ["O", 0.1651, 0.3409, 0.6374], ["O", 0.1126, 0.6822, 0.8469], ["O", 0.5759, 0.8032, 0.7741], ["Hf", 0.1009, 0.6978, 0.8048], ["O", 0.499, 0.4114, 0.7454], ["O", 0.9129, 0.8096, 0.8585], ["O", 0.2713, 0.0678, 0.7422], ["Y", 0.1487, 0.9883, 0.6652], ["Hf", 0.664, 0.4622, 0.7169], ["O", 0.708, 0.5155, 0.8992], ["O", 0.4811, 0.2706, 0.8499], ["O", 0.003, 0.5248, 0.7821], ["O", 0.3077, 0.168, 0.962], ["Hf", 0.9891, 0.9766, 0.8846], ["O", 0.3941, 0.5165, 0.8435], ["O", 0.8616, 0.6831, 0.6351], ["O", 0.4874, 0.9817, 0.6397], ["Hf", 0.3336, 0.2521, 0.7234], ["Y", 0.3601, 0.5309, 0.8886], ["Hf", 0.1607, 0.6729, 0.9366], ["Hf", 0.4445, 0.6942, 0.8199], ["O", 0.4786, 0.1891, 0.9041], ["O", 0.1896, 0.8387, 0.9602], ["O", 0.1818, 0.8679, 0.7799], ["O", 0.5377, 0.5196, 0.9586], ["O", 0.3791, 0.4747, 0.685], ["O", 0.0744, 0.459, 0.7001], ["O", 0.7463, 0.0301, 0.7425], ["Hf", 0.2742, 0.5274, 0.713], ["O", 0.989, 0.9901, 0.6377], ["O", 0.6338, 0.184, 0.7962], ["O", 0.6213, 0.1279, 0.8591], ["O", 0.6729, 0.8412, 0.9616], ["O", 0.005, 0.508, 0.9595], ["O", 0.4003, 0.7326, 0.692], ["Hf", 0.6563, 0.3109, 0.88], ["O", 0.1761, 0.2427, 0.7922], ["O", 0.3023, 0.3154, 0.9029], ["O", 0.0794, 0.7226, 0.9024], ["O", 0.9954, 0.1314, 0.912], ["Hf", 0.1528, 0.4401, 0.7858], ["O", 0.833, 0.6702, 0.9593], ["Hf", 0.3395, 0.8314, 0.6597], ["O", 0.206, 0.3335, 0.7328], ["Hf", 0.4352, 0.3366, 0.6605], ["O", 0.5364, 0.6826, 0.9131], ["O", 0.4536, 0.9278, 0.7418], ["O", 0.5107, 0.9855, 0.9619], ["Hf", 0.2589, 0.7842, 0.8763], ["O", 0.6651, 0.8412, 0.6914], ["O", 0.3841, 0.5252, 0.7883], ["Hf", 0.9569, 0.1612, 0.7341], ["Hf", 0.8343, 0.7964, 0.8168], ["O", 0.006, 0.0345, 0.962], ["O", 0.5054, 0.2887, 0.6983], ["O", 0.6693, 0.9755, 0.9122], ["Hf", 0.5568, 0.8362, 0.7275], ["O", 0.2498, 0.6409, 0.8038], ["O", 0.1846, 0.8333, 0.638], ["O", 0.8487, 0.4933, 0.6968], ["O", 0.6745, 0.8161, 0.6376], ["Hf", 0.0097, 0.1543, 0.8261], ["Hf", 0.6874, 0.6317, 0.9311], ["Hf", 0.8327, 0.9685, 0.664], ["O", 0.2588, 0.8932, 0.6938], ["Hf", 0.8365, 0.0016, 0.9378], ["O", 0.4554, 0.6313, 0.7354], ["Hf", 0.5219, 0.6621, 0.6637], ["Hf", 0.5067, 0.824, 0.9365], ["O", 0.7795, 0.4414, 0.7491], ["Y", 0.4032, 0.364, 0.8147], ["O", 0.8785, 0.0398, 0.8587], ["O", 0.8367, 0.1676, 0.9611], ["O", 0.6297, 0.3533, 0.6376], ["O", 0.3288, 0.1641, 0.6363], ["O", 0.1766, 0.0309, 0.9073]]}, "definitions": "The barrier for holes is the channel's valence edge less the insulator's, and that for electrons is the insulator's conduction edge less the channel's. By our own rule, the glass's valence edge passes over one filled level for every 20 anions, which in oxides usually puts it 0.2 to 0.7 eV under the highest, and with nitrogen can put it further. Its conduction edge passes over up to as many empty levels that are spread over fewer than ten atoms.", "run_times": ["r²SCAN and HSE06 on the channel's crystal (4 atoms): 11 s on 16 vCPUs (Intel Xeon).", "melt, quench and vibrations of the glass with PET-MAD, 6 runs (87 atoms): 1,227 to 1,283 s each on 4 vCPUs (AMD EPYC).", "r²SCAN relaxation of the glass in the DFT code, 6 runs (87 atoms): 89 to 566 s each on 16 vCPUs (AMD EPYC, Intel Xeon).", "levels of the glass in the DFT code, once with HSE06 and twice with dielectric-dependent PBE0, 6 runs (87 atoms): 328 to 394 s each on 16 vCPUs (AMD EPYC).", "melt and quench of the insulator on the channel with PET-MAD, 10 runs (293 atoms): 897 to 1,518 s each on 16 vCPUs (AMD EPYC, Intel Xeon).", "r²SCAN relaxation of the stack in the DFT code, 10 runs (383 atoms): 543 to 1,703 s each on 16 vCPUs (Intel Xeon)."]}